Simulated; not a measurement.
{"material": "GaN with Be on 16.7% of the cation sites and Hf on 16.7% of the cation sites, stress-free", "wanted": "its permittivity, stiffness and piezoelectric constants", "series": ["GaN with 8 X on cation sites and 8 Hf on cation sites, in a cell of 48 formula units, stress-free: the element X changes", "GaN with 8 Be on cation sites and 8 X on cation sites, in a cell of 48 formula units, stress-free: the element X changes", "GaN with n Be on cation sites and n Hf on cation sites, in a cell of 48 formula units, stress-free: the number n changes"], "method": "Plane-wave PAW DFT in our DFT code, at 0 K, in a neutral periodic cell of 48 formula units, Ga32Be8Hf8N48, with a smooth cutoff centred at 570 eV (510 in HSE06). Structures were searched with the learned potential PET-MAD, and relaxed on the forces of r²SCAN+rVV10. The cations are in one fixed quasi-random arrangement. The cell's a and c are relaxed, and it keeps its hexagonal shape. Values in r²SCAN, PBEsol, LDA and HSE06 are each relaxed again in that functional, on its own lattice. Gaps are between the last filled and the first empty level on four k-points that include Γ, after a search for lower electronic states. Optical permittivities and Born charges are by perturbation theory, on k-points that our DFT code refines. The ions' harmonic response, the stiffness and the Berry phases are by finite differences on a shifted 2×2×2 k-mesh, and in HSE06 on those four points.", "definitions": "Permittivities are relative and at fixed strain, stiffnesses are at fixed field, and piezoelectric constants are the proper ones. All are those of one domain, with no part from moving walls, hopping defects or a change of phase. Axis 3 is c, from a cation to the anion that it bonds along c, and the tensors are averaged about it. d33f = e33/C33 and e31f = e31 − e33·C13/C33 are a clamped film's, kt² = e33²/(e33² + ε₀·ε33·C33), and the sound speed is the longitudinal one at open circuit. The effective polar frequency is that at which one vibration with all the Born charges' strength would give the ions' part of the permittivity. The shifts are means along axis 3, for a field or a strain along it, and linearity is tested only there. Coordinations are Hoppe's effective ones.", "known_errors": ["Mean errors of r²SCAN+rVV10 against measurements at room temperature, with marks that were set beforehand: undoped wurtzites' stiffness, 5% on 15 values (mark 10%); undoped wurtzites' piezoelectric constants, 17% on 6 values (mark 20%); undoped wurtzites' static permittivity, 8% on 5 values (mark 15%); d33 in wurtzite alloys other than AlScN, 57% on 4 values (mark 30%), which misses; their gain in d33, 37% on 6 changes with doping (mark 50%); wurtzites' optical permittivity, 12% on 11 values (mark 10%) and 37% on 5 changes with doping (mark 50%), which misses.", "For GaN alone, the sizes were off by these amounts: static permittivity +0 to +1% (2 values); stiffness −2 to +5% (5 values); optical permittivity +1% (1 value).", "Most alloys' measured values are films' or resonators', and laboratories differ by up to about half, so that error may not all be the method's. Strained films, GaN's piezoelectric constants and hosts other than AlN, GaN and ZnO weren't checked against measurements.", "Against denser k-meshes, in three alloys, the semilocal permittivities, stiffnesses and e33 moved by 0.2% at most, and the shears' e by under 2%.", "In 8 polar cells VASP, along our DFT code's patterns of shifts, differed on average by 12.6% in the ions' part of ε33, 1.2% in e33 and 0.3% in C33.", "In 12 nitride alloys, the standard deviation between two or three quasi-random arrangements was 0 to 8% in e33, 1 to 12% in d33f and 0 to 5% in ε33."], "phases": {"wurtzite": {"static_permittivity_33": {"r²SCAN+rVV10": 14.47, "r²SCAN": 14.49, "PBEsol": 15.42, "LDA": 15.04, "HSE06": 14.41}, "static_permittivity_11": {"r²SCAN+rVV10": 11.01, "r²SCAN": 11.14, "PBEsol": 11.51, "LDA": 11.15, "HSE06": 10.92}, "optical_permittivity_33": {"r²SCAN+rVV10": 5.91, "r²SCAN": 5.89, "PBEsol": 6.48, "LDA": 6.36, "HSE06": 5.55}, "optical_permittivity_11": {"r²SCAN+rVV10": 5.73, "r²SCAN": 5.7, "PBEsol": 6.25, "LDA": 6.15, "HSE06": 5.39}, "e33_C_per_m2": {"r²SCAN+rVV10": 1.9, "r²SCAN": 1.8, "PBEsol": 1.96, "LDA": 2.07, "HSE06": 1.91}, "e31_C_per_m2": {"r²SCAN+rVV10": -0.52, "r²SCAN": -0.46, "PBEsol": -0.55, "LDA": -0.61, "HSE06": -0.46}, "e15_C_per_m2": {"r²SCAN+rVV10": -0.19, "r²SCAN": -0.15, "PBEsol": -0.21, "LDA": -0.24, "HSE06": -0.15}, "d33_pm_per_V": {"r²SCAN+rVV10": 10.1, "r²SCAN": 9.4, "PBEsol": 11.2, "LDA": 11.4, "HSE06": 10.1}, "d31_pm_per_V": {"r²SCAN+rVV10": -4.0, "r²SCAN": -3.7, "PBEsol": -4.5, "LDA": -4.6, "HSE06": -3.8}, "d15_pm_per_V": {"r²SCAN+rVV10": -2.2, "r²SCAN": -1.7, "PBEsol": -2.5, "LDA": -2.7, "HSE06": -1.6}, "d33f_pm_per_V": {"r²SCAN+rVV10": 6.66, "r²SCAN": 6.34, "PBEsol": 7.28, "LDA": 7.26, "HSE06": 6.78}, "e31f_C_per_m2": {"r²SCAN+rVV10": -1.34, "r²SCAN": -1.22, "PBEsol": -1.42, "LDA": -1.54, "HSE06": -1.28}, "thickness_coupling_kt2_percent": {"r²SCAN+rVV10": 9.0, "r²SCAN": 8.2, "PBEsol": 9.4, "LDA": 10.1, "HSE06": 9.2}, "C33_GPa": {"r²SCAN+rVV10": 285, "r²SCAN": 283, "PBEsol": 268, "LDA": 285, "HSE06": 282}, "C11_GPa": {"r²SCAN+rVV10": 307, "r²SCAN": 302, "PBEsol": 292, "LDA": 310, "HSE06": 303}, "C12_GPa": {"r²SCAN+rVV10": 136, "r²SCAN": 131, "PBEsol": 130, "LDA": 140, "HSE06": 132}, "C13_GPa": {"r²SCAN+rVV10": 123, "r²SCAN": 119, "PBEsol": 118, "LDA": 127, "HSE06": 120}, "C44_GPa": {"r²SCAN+rVV10": 88, "r²SCAN": 89, "PBEsol": 83, "LDA": 86, "HSE06": 91}, "sound_speed_along_c_km_per_s": {"r²SCAN+rVV10": 6.81, "r²SCAN": 6.77, "PBEsol": 6.62, "LDA": 6.76, "HSE06": 6.79}, "gap_eV": {"r²SCAN+rVV10": 2.5, "r²SCAN": 2.5, "PBEsol": 2.03, "LDA": 2.19, "HSE06": 3.28}, "lattice_constants_A": {"r²SCAN+rVV10": [3.2, 5.075], "r²SCAN": [3.207, 5.087], "PBEsol": [3.202, 5.078], "LDA": [3.173, 5.032], "HSE06": [3.21, 5.074]}, "what_explains_them_in_r²SCAN+rVV10": {"c_over_a": 1.586, "mean_u": 0.3834, "least_and_most_buckling_of_a_column_A": [0.41, 0.77], "volume_per_cation_site_A3": 22.5, "density_g_per_cm3": 6.771, "by_element": {"Ga": {"coordination": 4.0, "bond_A": 1.948, "bader_charge_e": 1.64, "born_charge_11_33_e": [2.68, 2.79], "shift_against_N_pm_per_MV_per_cm": 0.28, "shift_against_N_pm_per_percent_of_strain": 0.93}, "Be": {"coordination": 3.8, "bond_A": 1.814, "bader_charge_e": 1.73, "born_charge_11_33_e": [1.87, 1.92], "shift_against_N_pm_per_MV_per_cm": 0.3, "shift_against_N_pm_per_percent_of_strain": 0.1}, "Hf": {"coordination": 4.0, "bond_A": 2.043, "bader_charge_e": 2.33, "born_charge_11_33_e": [3.58, 4.31], "shift_against_N_pm_per_MV_per_cm": 0.59, "shift_against_N_pm_per_percent_of_strain": 2.96}, "N": {"coordination": 3.9, "bond_A": 1.936, "bader_charge_e": -1.77, "born_charge_11_33_e": [-2.69, -2.9]}}, "largest_shear_stress_that_the_held_shape_leaves_GPa": 0.4, "effective_polar_frequency_11_33_per_cm": [528, 444], "ions'_part_of_the_permittivity_33": {"linear": 8.56, "between fields of ±1 MV/cm": 8.57}, "with_the_ions_clamped": {"e33_C_per_m2": -0.84, "C33_GPa": 432}, "ions'_part_of_e33_C_per_m2": {"linear": 2.74, "between strains of ±0.5%": 2.74}}}}, "changes": {"from": "GaN, stress-free", "the wurtzite phase's static permittivity along c": {"r²SCAN+rVV10": 3.93, "r²SCAN": 3.86, "PBEsol": 4.23, "LDA": 4.34, "HSE06": 4.13, "methods_agree_on_the_sign": "yes"}, "the wurtzite phase's e33, in C/m²": {"r²SCAN+rVV10": 1.11, "r²SCAN": 1.07, "PBEsol": 1.21, "LDA": 1.26, "HSE06": 1.14, "methods_agree_on_the_sign": "yes"}, "the wurtzite phase's d33 with its plane clamped, in pm/V": {"r²SCAN+rVV10": 4.7, "r²SCAN": 4.52, "PBEsol": 5.32, "LDA": 5.28, "HSE06": 4.86, "methods_agree_on_the_sign": "yes"}, "the wurtzite phase's thickness coupling kt², in %": {"r²SCAN+rVV10": 7.4, "r²SCAN": 6.8, "PBEsol": 7.9, "LDA": 8.4, "HSE06": 7.6, "methods_agree_on_the_sign": "yes"}, "the wurtzite phase's C33, in GPa": {"r²SCAN+rVV10": -119, "r²SCAN": -116, "PBEsol": -114, "LDA": -124, "HSE06": -119, "methods_agree_on_the_sign": "yes"}}, "r²SCAN+rVV10_structure_of_the_wurtzite_phase": {"cell_A": [[9.6, 0.0, 0.0], [0.0, 11.085, 0.0], [0.0, 0.0, 10.149]], "fractional_positions": {"Ga": "0.9907 0.9991 0.9986; 0.1714 0.2386 0.0029; 0.0073 0.1661 0.2517; 0.9967 0.0015 0.5013; 0.1718 0.2397 0.5035; 0.0055 0.1681 0.7508; 0.1811 0.4090 0.7488; 0.0006 0.6724 0.2485; 0.1700 0.9286 0.2475; 0.0038 0.4951 0.5065; 0.9885 0.6669 0.7505; 0.1764 0.9426 0.7515; 0.3302 0.1654 0.2520; 0.4949 0.4019 0.2497; 0.4971 0.2384 0.5196; 0.3405 0.4944 0.9963; 0.5077 0.7676 0.9877; 0.4929 0.9316 0.2483; 0.5023 0.7634 0.5124; 0.4897 0.9264 0.7561; 0.8296 0.2348 0.9983; 0.6613 0.1568 0.2491; 0.6615 0.9971 0.4997; 0.8314 0.2435 0.5047; 0.6655 0.1597 0.7492; 0.8246 0.4121 0.7499; 0.6601 0.5057 0.9895; 0.8320 0.9225 0.2426; 0.6651 0.4990 0.5134; 0.8295 0.7540 0.5025; 0.6596 0.6678 0.7580; 0.8274 0.9168 0.7627", "Be": "0.1732 0.4047 0.2537; 0.3358 0.0062 0.9989; 0.3400 0.0107 0.5074; 0.3296 0.1623 0.7506; 0.5020 0.4164 0.7558; 0.3507 0.6582 0.7615; 0.6651 0.9921 0.0012; 0.8283 0.7608 0.9995", "Hf": "0.0023 0.4981 0.9916; 0.1670 0.7608 0.9620; 0.1713 0.7610 0.5198; 0.4981 0.2384 0.9707; 0.3271 0.6646 0.2322; 0.3371 0.4943 0.5031; 0.8370 0.4112 0.2497; 0.6685 0.6727 0.2387", "N": "0.0003 0.0033 0.1905; 0.1663 0.2584 0.1946; 0.9987 0.1669 0.4420; 0.1625 0.4099 0.4330; 0.9956 0.9998 0.6922; 0.1769 0.2441 0.6928; 0.9998 0.1674 0.9413; 0.1779 0.4089 0.9385; 0.0140 0.5011 0.1935; 0.1578 0.7593 0.1777; 0.0007 0.6666 0.4446; 0.1715 0.9273 0.4418; 0.0008 0.4964 0.7005; 0.1714 0.7510 0.7238; 0.9783 0.6735 0.9416; 0.1733 0.9385 0.9417; 0.3301 0.0057 0.1760; 0.4999 0.2434 0.1806; 0.3373 0.1588 0.4425; 0.5111 0.4058 0.4410; 0.3364 0.0146 0.6779; 0.4945 0.2544 0.7126; 0.3226 0.1516 0.9285; 0.5027 0.4213 0.9293; 0.3263 0.4837 0.1955; 0.4961 0.7622 0.1852; 0.3373 0.6712 0.4361; 0.4884 0.9234 0.4416; 0.3429 0.5063 0.7003; 0.4878 0.7478 0.7009; 0.3471 0.6627 0.9442; 0.4963 0.9323 0.9459; 0.6643 0.9970 0.1803; 0.8319 0.2387 0.1911; 0.6648 0.1649 0.4421; 0.8329 0.4168 0.4500; 0.6650 0.9954 0.6881; 0.8333 0.2474 0.6934; 0.6763 0.1434 0.9402; 0.8236 0.4077 0.9476; 0.6583 0.4940 0.1871; 0.8428 0.7554 0.1804; 0.6630 0.6666 0.4425; 0.8314 0.9163 0.4362; 0.6568 0.4972 0.7014; 0.8267 0.7500 0.6903; 0.6765 0.6755 0.9528; 0.8238 0.9101 0.9509"}}, "run_times": ["one phase's search with PET-MAD, and its r²SCAN+rVV10 relaxations in our DFT code, 2 runs (96 atoms): 153 to 291 s each on 8 vCPUs (AMD EPYC, Intel Xeon).", "r²SCAN+rVV10 relaxations and responses to fields and strains, for 1 phase, in our DFT code (96 atoms): 3,223 s on 16 vCPUs (AMD EPYC).", "the phases relaxed again in r²SCAN, in our DFT code, with steps from PET-MAD (96 atoms): 67 s on 8 vCPUs (Intel Xeon).", "r²SCAN relaxations and responses to fields and strains, for 1 phase, in our DFT code (96 atoms): 2,577 s on 16 vCPUs (AMD EPYC).", "the phases relaxed again in PBEsol, in our DFT code, with steps from PET-MAD (96 atoms): 43 s on 8 vCPUs (Intel Xeon).", "PBEsol relaxations and responses to fields and strains, for 1 phase, in our DFT code (96 atoms): 1,918 s on 16 vCPUs (AMD EPYC).", "the phases relaxed again in LDA, in our DFT code, with steps from PET-MAD (96 atoms): 63 s on 8 vCPUs (Intel Xeon).", "LDA relaxations and responses to fields and strains, for 1 phase, in our DFT code (96 atoms): 2,256 s on 16 vCPUs (Intel Xeon).", "HSE06 relaxations and responses to fields and strains, for 1 phase, in our DFT code (96 atoms): 224 s on one H100."]}